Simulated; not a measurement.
{"formula": "Rb3KRh2O6", "space_group": "C2/m", "property": "Bader charges", "method": {"name": "r²SCAN, with Bader's analysis of the density", "program": "our DFT code", "known_error": "In our tests on over 100 crystals, our DFT code's and VASP's mean charges of an element differed by 0.01 e in the median, and by about 0.3 e at most, in perchlorates, where our DFT code's match a calculation with all the electrons."}, "notes": ["Sites are numbered by element in the order of the structure's list, and are given only where an element's atoms differ by 0.05 e or more.", "A Bader charge is not an oxidation state: in a salt it's usually smaller, and in an alloy it also counts how the atoms share the space.", "Our own script averages the atoms' charges, and gives any maximum of the density on a bond between two like atoms of a non-metal or metalloid to those atoms.", "The remaining notes are on the crystal's structure and ground state.", "r²SCAN can choose the wrong magnetic order, or give one to a crystal that really has none."], "caution": "The crystal's structure or ground state is in some doubt; see the notes after the results.", "values": {"mean_charges_e": {"Rb": 0.86, "K": 0.86, "Rh": 1.18, "O": -0.97}, "charges_of_unlike_sites_e": {"O1": -1.02, "O2": -0.95}, "mean_basin_volumes_Å3": {"Rb": 27.8, "K": 19.2, "Rh": 22.7, "O": 19.1}}, "structure": {"cell": {"a": 11.031, "b": 6.581, "c": 7.401, "beta": 101.81}, "sites": [["Rb", "2a", 0, 0, 0], ["Rb", "4i", 0.3229, 0, 0.7352], ["K", "2c", 0, 0, 0.5], ["Rh", "4i", 0.3355, 0, 0.2584], ["O", "4i", 0.1937, 0, 0.3471], ["O", "8j", 0.1047, 0.2591, 0.7783]], "relaxed_in": "r²SCAN", "starting_structure": "a calculated one from the Alexandria database"}, "ground_state": {"method": "r²SCAN", "program": "our DFT code", "energy_above_hull_meV_per_atom": 88, "magnetic_order": "antiferromagnetic", "kind_of_order_is_decided_in_this_method": false}, "notes_on_the_results": {"notes": ["The remaining notes are on the crystal's structure and ground state.", "The crystal's relaxation moved far from the starting structure.", "The crystal's relaxation began in space group P-3m1 with 12 atoms in the primitive cell, and didn't keep that symmetry.", "The magnetic order is undecided, since the lowest states are too close to rank with confidence.", "The gap depends on the order: in r²SCAN and on the same k-points, another state, with a net moment of 2.0 μB per formula unit, has a gap that is 0.10 eV narrower.", "Without a U, the gap in r²SCAN of a compound with moments on an open d shell can be several times too narrow.", "The ground state leaves out spin–orbit coupling, which is strong on Rh, and can change or remove the moments, and with them the order and any gap."]}, "run_times": {"this_property": ["Our DFT code, r²SCAN single point with Bader charges (12 atoms, 180 k-points, spin-polarised): 50 s on 16 vCPUs (Intel Xeon)."]}}